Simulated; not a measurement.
{"material": "amorphous Ga₂O₃ on monolayer MoS₂", "family": "amorphous insulators on monolayer channels", "design": {"channel": "MoS2", "host": "Ga", "guest": null, "share": 0.1, "nitrogen": 0}, "what": "one periodic stack of amorphous Ga₂O₃ and monolayer MoS₂, with two interfaces", "formula": "Ga54Mo12H8O85S24", "method": "A stack is periodic, with one perfect trigonal prismatic sheet of 12 formula units between the two faces of a film of the insulator. The film was melted and quenched alone by the learned potential PET-MAD, with every mass set to 25 u, and four hydrogens on each face, which extra anions balance (two H₂O in an oxide). Restraints kept it within 21 Å, the anions apart, and each hydrogen on an anion near its face. That potential, with D3's dispersion, laid the sheet on the film and set the stack's height. Then r²SCAN+rVV10 relaxed its atoms for up to about eight steps at Γ, and r²SCAN at one other k-point lined up the sheet and the film's middle by the potentials at their atoms. The insulator's edges are medians over 6 cells of the glass alone, which PET-MAD quenched and r²SCAN relaxed. They are from PBE0 with 1/ε∞ of exact exchange, in one snapshot of PET-MAD's zero-point and 300 K vibrations. The sheet is cut from the 2H crystal, as r²SCAN+rVV10 relaxes that. Its edges are the free sheet's in HSE06, each moved as spin–orbit coupling moves r²SCAN's. The code is our DFT code, but for the crystal, the spin–orbit shifts and the glass's ε∞, which are VASP's.", "check_against_measurements": {"summary": "This method failed its check, against 20 barriers for holes by photoemission on MoS₂ and WS₂ of one or more layers. A change of insulator was 1.31 eV off (root mean square), where 0.5 was allowed and predicting no change gives 1.28. The values were 1.0 eV off, and the worst, one each of TiO₂ and ZnO, 2.5 eV. Three changes of channel on silica were 0.95 eV off, against 0.57. Six conduction edges by internal photoemission were from 0.4 eV too low to 1.4 eV too high. These figures are from before hydrogen was tethered to the anions in the melt. The channel's gap, which the barrier for electrons subtracts, is unchecked, as are the density, the permittivity and the bonds.", "properties": {}}, "caveats": ["The barriers rest on the dipoles of the film's faces, which the potential and the assumed amount of hydrogen set, and the standard errors leave that out. The potential feels no long-range field, and nothing keeps a film unpolarised. So a stack's barriers are for the film's middle, between faces whose own can differ by 2 eV. An insulator that is grown on a sheet may meet it quite differently, and its screening of the sheet's gap isn't included.", "A stack has a gap if r²SCAN gives it over 0.3 eV at its one k-point. The others are averaged in, and the mean is unsound if they are the majority.", "By our own rule, a cell is partly crystallised if its cations' strongest Bragg peak is over half a perfect crystal's. Glassy ones have 0.15 to 0.4 of it, and some lie between.", "The hybrid's gaps of these glasses can miss those of real films by about 2 eV either way. Silica's is 9.9 eV against a measured 8.9 (Afanas'ev and Stesmans, 2000).", "The quick quench leaves defects in some films, such as molecules of water, or silicon with under four anions."], "this_stack": {"electron_barrier_ev": -0.421, "hole_barrier_ev": 3.019, "r2scan_gap_at_one_k_point_ev": 1.395}, "mean_of_all_stacks": {"electron_barrier_ev": 0.221, "hole_barrier_ev": 2.376, "percent_with_a_gap": 100.0}, "partly_crystallised": false, "strongest_bragg_peak_of_the_cations": 0.257, "closest_pair_across_without_hydrogen": {"atoms": "S–O", "angstrom": 2.95}, "hydrogens_on_no_anion": 0, "oxygens_with_two_or_more_hydrogens": 0, "quench_ps": 15.9, "structure_from_learned_potential": {"lattice_angstrom": [[11.0, 0.0, 0.0], [-5.5, 9.526, 0.0], [0.0, 0.0, 25.354]], "sites_fractional": [["Mo", 0.1426, 0.6452, 0.0621], ["S", 0.8086, 0.3116, 0.0005], ["S", 0.8096, 0.3122, 0.1235], ["Mo", 0.3109, 0.9796, 0.0617], ["S", 0.9741, 0.6431, 0.0013], ["S", 0.9755, 0.6457, 0.1234], ["Mo", 0.1432, 0.1462, 0.0612], ["S", 0.8097, 0.8122, 0.0001], ["S", 0.8086, 0.8119, 0.1217], ["Mo", 0.3097, 0.479, 0.0612], ["S", 0.9759, 0.1466, 0.0002], ["S", 0.9765, 0.1463, 0.1226], ["Mo", 0.4759, 0.812, 0.0622], ["S", 0.1427, 0.4795, 0.0002], ["S", 0.1438, 0.479, 0.1229], ["Mo", 0.4767, 0.3123, 0.0612], ["S", 0.1435, 0.9785, 0.0008], ["S", 0.1443, 0.9801, 0.1225], ["Mo", 0.642, 0.6441, 0.0612], ["S", 0.3099, 0.3124, 0.9998], ["S", 0.3101, 0.3129, 0.1223], ["Mo", 0.809, 0.9796, 0.0613], ["S", 0.4762, 0.6463, 0.0002], ["S", 0.4761, 0.6449, 0.1228], ["Mo", 0.6425, 0.1457, 0.0622], ["S", 0.3096, 0.8123, 0.0009], ["S", 0.3097, 0.8129, 0.1235], ["Mo", 0.8083, 0.4775, 0.0622], ["S", 0.477, 0.1456, 0.0001], ["S", 0.4764, 0.147, 0.1231], ["Mo", 0.9764, 0.8117, 0.0616], ["S", 0.6437, 0.4781, 0.9999], ["S", 0.6418, 0.4784, 0.1229], ["Mo", 0.976, 0.3126, 0.0616], ["S", 0.6406, 0.979, 0.0014], ["S", 0.6432, 0.9789, 0.1233], ["Ga", 0.2971, 0.7682, 0.5408], ["Ga", 0.0124, 0.1213, 0.8521], ["O", 0.3324, 0.7591, 0.3817], ["O", 0.9762, 0.9582, 0.2171], ["Ga", 0.4152, 0.5773, 0.4992], ["Ga", 0.0701, 0.6902, 0.8219], ["Ga", 0.8252, 0.7991, 0.7878], ["O", 0.3931, 0.6619, 0.5619], ["Ga", 0.6757, 0.5792, 0.56], ["O", 0.9784, 0.2584, 0.6352], ["Ga", 0.1149, 0.5726, 0.7076], ["Ga", 0.8603, 0.9007, 0.5646], ["O", 0.9101, 0.4447, 0.4527], ["O", 0.3133, 0.0903, 0.7749], ["O", 0.3992, 0.6683, 0.2882], ["O", 0.3061, 0.1163, 0.536], ["O", 0.1611, 0.0966, 0.4307], ["O", 0.5603, 0.5343, 0.3218], ["Ga", 0.0865, 0.9174, 0.8801], ["O", 0.4184, 0.7527, 0.8803], ["O", 0.2062, 0.533, 0.646], ["O", 0.2736, 0.3076, 0.616], ["Ga", 0.5802, 0.21, 0.6986], ["Ga", 0.212, 0.9794, 0.5838], ["O", 0.9003, 0.0049, 0.7959], ["Ga", 0.3997, 0.8247, 0.3082], ["O", 0.5395, 0.1058, 0.8344], ["O", 0.4615, 0.6013, 0.4196], ["Ga", 0.5476, 0.2239, 0.4372], ["O", 0.1076, 0.5015, 0.3695], ["O", 0.9811, 0.9924, 0.9021], ["O", 0.9875, 0.8062, 0.8187], ["O", 0.8339, 0.9145, 0.4124], ["Ga", 0.7616, 0.7682, 0.4633], ["O", 0.4815, 0.0207, 0.7158], ["Ga", 0.7831, 0.4435, 0.627], ["O", 0.8438, 0.2425, 0.324], ["Ga", 0.2775, 0.5391, 0.396], ["O", 0.9488, 0.2417, 0.8741], ["O", 0.7445, 0.6306, 0.414], ["Ga", 0.0477, 0.4435, 0.6049], ["Ga", 0.3025, 0.279, 0.4435], ["Ga", 0.7922, 0.0527, 0.4451], ["Ga", 0.3144, 0.6641, 0.8144], ["O", 0.7643, 0.0762, 0.7078], ["O", 0.7144, 0.9899, 0.5972], ["O", 0.6838, 0.2649, 0.3866], ["O", 0.9454, 0.347, 0.5429], ["O", 0.2609, 0.8042, 0.8023], ["O", 0.5401, 0.4196, 0.5915], ["O", 0.0812, 0.7969, 0.3968], ["Ga", 0.5588, 0.5171, 0.3948], ["O", 0.6678, 0.6554, 0.2262], ["O", 0.9585, 0.4983, 0.6538], ["O", 0.6147, 0.3119, 0.4996], ["O", 0.5133, 0.3577, 0.8389], ["Ga", 0.1946, 0.9471, 0.4446], ["O", 0.2069, 0.7697, 0.2931], ["Ga", 0.894, 0.6921, 0.369], ["O", 0.049, 0.8078, 0.6001], ["O", 0.394, 0.0361, 0.4286], ["O", 0.6941, 0.2472, 0.6364], ["O", 0.9019, 0.7578, 0.7094], ["O", 0.7061, 0.1256, 0.4923], ["O", 0.82, 0.5304, 0.5602], ["Ga", 0.9683, 0.3859, 0.8266], ["Ga", 0.2343, 0.3941, 0.7743], ["O", 0.7063, 0.8677, 0.29], ["Ga", 0.997, 0.7026, 0.5398], ["Ga", 0.3962, 0.6407, 0.6355], ["O", 0.7126, 0.5916, 0.7787], ["Ga", 0.3554, 0.8942, 0.6657], ["O", 0.0909, 0.7535, 0.8975], ["O", 0.0229, 0.3088, 0.7681], ["O", 0.0688, 0.1082, 0.6997], ["O", 0.7475, 0.7396, 0.6041], ["O", 0.896, 0.7993, 0.3144], ["Ga", 0.1245, 0.6749, 0.3573], ["O", 0.707, 0.8061, 0.7284], ["O", 0.505, 0.011, 0.3039], ["Ga", 0.3317, 0.1956, 0.837], ["O", 0.8969, 0.7869, 0.5119], ["Ga", 0.0642, 0.476, 0.4916], ["Ga", 0.7178, 0.6931, 0.677], ["Ga", 0.8026, 0.519, 0.7419], ["Ga", 0.8429, 0.9263, 0.3402], ["O", 0.3435, 0.906, 0.5927], ["O", 0.2427, 0.557, 0.469], ["O", 0.7107, 0.5108, 0.6763], ["O", 0.6915, 0.3219, 0.7508], ["Ga", 0.7867, 0.144, 0.6393], ["Ga", 0.2632, 0.1441, 0.7142], ["Ga", 0.4539, 0.9041, 0.426], ["O", 0.634, 0.9856, 0.3978], ["O", 0.1098, 0.6094, 0.5488], ["Ga", 0.4369, 0.3976, 0.6634], ["O", 0.3857, 0.53, 0.8184], ["O", 0.9826, 0.5657, 0.7601], ["Ga", 0.4067, 0.9824, 0.7906], ["O", 0.2673, 0.0584, 0.8849], ["Ga", 0.603, 0.8561, 0.8521], ["Ga", 0.603, 0.8941, 0.7234], ["O", 0.5124, 0.5866, 0.6652], ["Ga", 0.5625, 0.6786, 0.2762], ["O", 0.2353, 0.3484, 0.3912], ["O", 0.6744, 0.7364, 0.8431], ["O", 0.9201, 0.5521, 0.3452], ["O", 0.7561, 0.9182, 0.5046], ["O", 0.1841, 0.7609, 0.6919], ["O", 0.337, 0.3794, 0.5043], ["O", 0.461, 0.8595, 0.4962], ["Ga", 0.0669, 0.1811, 0.3879], ["O", 0.8194, 0.4028, 0.8468], ["O", 0.4703, 0.8125, 0.6684], ["O", 0.191, 0.2424, 0.825], ["O", 0.7281, 0.9961, 0.8935], ["O", 0.1244, 0.5543, 0.8443], ["O", 0.0322, 0.0407, 0.5819], ["Ga", 0.0601, 0.8204, 0.6737], ["Ga", 0.8956, 0.3856, 0.3796], ["O", 0.1751, 0.8361, 0.5032], ["O", 0.6065, 0.6279, 0.5032], ["Ga", 0.6567, 0.1157, 0.3432], ["O", 0.9483, 0.2173, 0.4273], ["Ga", 0.626, 0.9673, 0.5352], ["Ga", 0.643, 0.2908, 0.8247], ["O", 0.3195, 0.3372, 0.7255], ["O", 0.9852, 0.1033, 0.3264], ["O", 0.2491, 0.5654, 0.7486], ["O", 0.4413, 0.235, 0.6738], ["Ga", 0.8264, 0.811, 0.2446], ["Ga", 0.3759, 0.2915, 0.5596], ["O", 0.4709, 0.3297, 0.4113], ["Ga", 0.7815, 0.3199, 0.5057], ["Ga", 0.9367, 0.1259, 0.7406], ["O", 0.2189, 0.9997, 0.6617], ["Ga", 0.0901, 0.178, 0.6315], ["Ga", 0.5591, 0.5456, 0.8218], ["O", 0.5195, 0.8632, 0.789], ["H", 0.6066, 0.4948, 0.3015], ["H", 0.9054, 0.2014, 0.3182], ["H", 0.0179, 0.0297, 0.2442], ["H", 0.1887, 0.8452, 0.2857], ["H", 0.8508, 0.1759, 0.8845], ["H", 0.4063, 0.6848, 0.9069], ["H", 0.7951, 0.9666, 0.9041], ["H", 0.1811, 0.7712, 0.9103]]}, "structure_after_r2scan": {"lattice_angstrom": [[11.0, 0.0, 0.0], [-5.5, 9.526, 0.0], [0.0, 0.0, 25.354]], "sites_fractional": [["Mo", 0.1062, 0.6135, 0.0609], ["S", 0.7726, 0.2798, 0.9989], ["S", 0.7735, 0.2807, 0.1224], ["Mo", 0.2749, 0.9478, 0.0604], ["S", 0.939, 0.612, 0.9993], ["S", 0.9394, 0.6138, 0.1225], ["Mo", 0.1066, 0.114, 0.0601], ["S", 0.7741, 0.7814, 0.9986], ["S", 0.7741, 0.7805, 0.1212], ["Mo", 0.2731, 0.4468, 0.0603], ["S", 0.9397, 0.1151, 0.9992], ["S", 0.9408, 0.1153, 0.1219], ["Mo", 0.4402, 0.78, 0.0614], ["S", 0.1065, 0.4477, 0.9988], ["S", 0.1071, 0.4471, 0.1222], ["Mo", 0.4399, 0.2803, 0.06], ["S", 0.1081, 0.9471, 0.9993], ["S", 0.1087, 0.9478, 0.1213], ["Mo", 0.6071, 0.6136, 0.0603], ["S", 0.273, 0.2803, 0.9982], ["S", 0.2731, 0.28, 0.1217], ["Mo", 0.7738, 0.948, 0.0607], ["S", 0.4401, 0.6141, 0.999], ["S", 0.4403, 0.6124, 0.1222], ["Mo", 0.6066, 0.1137, 0.0611], ["S", 0.2742, 0.7798, 0.9996], ["S", 0.2733, 0.7807, 0.1226], ["Mo", 0.7728, 0.4467, 0.0607], ["S", 0.4415, 0.114, 0.9986], ["S", 0.4401, 0.1146, 0.1222], ["Mo", 0.9409, 0.7804, 0.0603], ["S", 0.6071, 0.4471, 0.9985], ["S", 0.6058, 0.4468, 0.1219], ["Mo", 0.94, 0.2811, 0.0606], ["S", 0.6051, 0.9464, 0.0], ["S", 0.6072, 0.9471, 0.1229], ["Ga", 0.3097, 0.7807, 0.5414], ["Ga", 0.0221, 0.1307, 0.8523], ["O", 0.3358, 0.7717, 0.3864], ["O", 0.9511, 0.9486, 0.2154], ["Ga", 0.4239, 0.5868, 0.4981], ["Ga", 0.079, 0.7014, 0.8213], ["Ga", 0.8351, 0.8114, 0.7881], ["O", 0.4018, 0.6699, 0.5612], ["Ga", 0.688, 0.5908, 0.5604], ["O", 0.9903, 0.2693, 0.635], ["Ga", 0.1256, 0.5839, 0.7073], ["Ga", 0.8741, 0.912, 0.565], ["O", 0.9238, 0.4531, 0.4524], ["O", 0.3257, 0.1017, 0.7747], ["O", 0.3973, 0.6499, 0.3117], ["O", 0.3186, 0.129, 0.5358], ["O", 0.165, 0.1023, 0.4304], ["O", 0.5684, 0.5226, 0.3276], ["Ga", 0.0932, 0.9247, 0.881], ["O", 0.4281, 0.7633, 0.8798], ["O", 0.2187, 0.5443, 0.6455], ["O", 0.2856, 0.3192, 0.6159], ["Ga", 0.5902, 0.2196, 0.6981], ["Ga", 0.2237, 0.9929, 0.584], ["O", 0.9086, 0.0161, 0.7958], ["Ga", 0.4087, 0.8231, 0.3151], ["O", 0.5505, 0.1156, 0.8349], ["O", 0.4753, 0.6093, 0.4198], ["Ga", 0.5581, 0.2306, 0.4399], ["O", 0.1181, 0.5076, 0.3696], ["O", 0.9862, 0.999, 0.9012], ["O", 0.9987, 0.8196, 0.8173], ["O", 0.8404, 0.9196, 0.4118], ["Ga", 0.7732, 0.7776, 0.4641], ["O", 0.4926, 0.0309, 0.7156], ["Ga", 0.7955, 0.4553, 0.6275], ["O", 0.8478, 0.2475, 0.3226], ["Ga", 0.2971, 0.5506, 0.3894], ["O", 0.9578, 0.251, 0.8738], ["O", 0.7582, 0.637, 0.4166], ["Ga", 0.0614, 0.454, 0.6045], ["Ga", 0.3055, 0.2844, 0.4447], ["Ga", 0.8026, 0.0602, 0.4443], ["Ga", 0.3239, 0.6745, 0.8145], ["O", 0.7756, 0.0869, 0.7081], ["O", 0.7298, 0.0031, 0.5975], ["O", 0.6917, 0.2695, 0.3879], ["O", 0.9638, 0.3593, 0.5417], ["O", 0.2701, 0.8145, 0.8021], ["O", 0.5523, 0.4312, 0.5915], ["O", 0.0875, 0.8056, 0.395], ["Ga", 0.5721, 0.5205, 0.4011], ["O", 0.6449, 0.6422, 0.2295], ["O", 0.9714, 0.5087, 0.6527], ["O", 0.6309, 0.3214, 0.5013], ["O", 0.5218, 0.3675, 0.8382], ["Ga", 0.2014, 0.9543, 0.4432], ["O", 0.2195, 0.7633, 0.2938], ["Ga", 0.8994, 0.6956, 0.3679], ["O", 0.0619, 0.8198, 0.5994], ["O", 0.4024, 0.0459, 0.4296], ["O", 0.7061, 0.2585, 0.6364], ["O", 0.9143, 0.7775, 0.7082], ["O", 0.7217, 0.1368, 0.4921], ["O", 0.833, 0.5429, 0.5606], ["Ga", 0.9789, 0.3957, 0.8273], ["Ga", 0.2446, 0.4058, 0.7742], ["O", 0.693, 0.8545, 0.2946], ["Ga", 0.0096, 0.7137, 0.5396], ["Ga", 0.4083, 0.6517, 0.6351], ["O", 0.7234, 0.6028, 0.7788], ["Ga", 0.3668, 0.9053, 0.6655], ["O", 0.0904, 0.757, 0.8967], ["O", 0.0335, 0.3212, 0.7678], ["O", 0.0808, 0.1209, 0.7], ["O", 0.7597, 0.7512, 0.6041], ["O", 0.8906, 0.7946, 0.3125], ["Ga", 0.1297, 0.6786, 0.3587], ["O", 0.7127, 0.8138, 0.729], ["O", 0.5142, 0.007, 0.3042], ["Ga", 0.3398, 0.2049, 0.8371], ["O", 0.9088, 0.7976, 0.5122], ["Ga", 0.0815, 0.4901, 0.4902], ["Ga", 0.7306, 0.7054, 0.6775], ["Ga", 0.8104, 0.525, 0.7436], ["Ga", 0.8447, 0.926, 0.3392], ["O", 0.355, 0.9188, 0.5924], ["O", 0.2563, 0.5663, 0.4655], ["O", 0.7252, 0.5236, 0.6769], ["O", 0.6986, 0.3295, 0.7511], ["Ga", 0.7992, 0.1561, 0.6402], ["Ga", 0.2744, 0.1555, 0.7145], ["Ga", 0.4629, 0.9153, 0.4287], ["O", 0.6406, 0.9921, 0.399], ["O", 0.1233, 0.6218, 0.5476], ["Ga", 0.4473, 0.409, 0.664], ["O", 0.3953, 0.5403, 0.8182], ["O", 0.9935, 0.5805, 0.7585], ["Ga", 0.417, 0.9921, 0.7912], ["O", 0.2743, 0.0652, 0.884], ["Ga", 0.6131, 0.8684, 0.8525], ["Ga", 0.6127, 0.9054, 0.7234], ["O", 0.5249, 0.5979, 0.6645], ["Ga", 0.5547, 0.6601, 0.2859], ["O", 0.2447, 0.3539, 0.3898], ["O", 0.6832, 0.7479, 0.8426], ["O", 0.9274, 0.5551, 0.3463], ["O", 0.7692, 0.929, 0.5048], ["O", 0.1953, 0.7719, 0.6908], ["O", 0.3445, 0.389, 0.5047], ["O", 0.4745, 0.8731, 0.4981], ["Ga", 0.0759, 0.1873, 0.3845], ["O", 0.8303, 0.4165, 0.8443], ["O", 0.4822, 0.824, 0.6674], ["O", 0.1998, 0.252, 0.8245], ["O", 0.7371, 0.0083, 0.8939], ["O", 0.1339, 0.5649, 0.8436], ["O", 0.0458, 0.0532, 0.5817], ["Ga", 0.0715, 0.8321, 0.6733], ["Ga", 0.908, 0.3883, 0.3802], ["O", 0.1857, 0.8464, 0.5018], ["O", 0.6166, 0.6367, 0.5033], ["Ga", 0.6625, 0.1209, 0.3439], ["O", 0.9542, 0.2243, 0.4223], ["Ga", 0.6414, 0.9801, 0.5358], ["Ga", 0.6514, 0.3006, 0.8255], ["O", 0.3302, 0.3487, 0.7255], ["O", 0.988, 0.1019, 0.3245], ["O", 0.2601, 0.5774, 0.7481], ["O", 0.4525, 0.2467, 0.6739], ["Ga", 0.8052, 0.8006, 0.2435], ["Ga", 0.3884, 0.3042, 0.5597], ["O", 0.478, 0.334, 0.4166], ["Ga", 0.7983, 0.3308, 0.5058], ["Ga", 0.9486, 0.138, 0.741], ["O", 0.2308, 0.0121, 0.6613], ["Ga", 0.1026, 0.1897, 0.6317], ["Ga", 0.5693, 0.557, 0.8219], ["O", 0.5295, 0.8757, 0.789], ["H", 0.611, 0.48, 0.3069], ["H", 0.9077, 0.2065, 0.3146], ["H", 0.0029, 0.0179, 0.2424], ["H", 0.1986, 0.8306, 0.278], ["H", 0.8601, 0.1851, 0.885], ["H", 0.4148, 0.6963, 0.9072], ["H", 0.8033, 0.9784, 0.9053], ["H", 0.1735, 0.7657, 0.9135]]}, "definitions": "The barrier for holes is the channel's valence edge less the insulator's, and that for electrons is the insulator's conduction edge less the channel's. By our own rule, the glass's valence edge passes over one filled level for every 20 anions, which in oxides usually puts it 0.2 to 0.7 eV under the highest, and with nitrogen can put it further. Its conduction edge passes over up to as many empty levels that are spread over fewer than ten atoms.", "run_times": ["r²SCAN and HSE06 on the channel in our DFT code, 2 runs (3 to 12 atoms): 8 to 30 s each on 16 vCPUs (AMD EPYC, Intel Xeon).", "melt, quench and vibrations of the glass with PET-MAD, 6 runs (125 atoms): 2,142 to 2,286 s each on 4 vCPUs (AMD EPYC).", "r²SCAN relaxation of the glass in our DFT code, 6 runs (125 atoms): 135 to 645 s each on 16 vCPUs (AMD EPYC, Intel Xeon).", "levels of the glass in our DFT code, once with HSE06 and twice with dielectric-dependent PBE0, 6 runs (125 atoms): 434 to 827 s each on 16 vCPUs (AMD EPYC).", "melt and quench of the film with PET-MAD, 16 runs (147 atoms): 1,385 to 2,966 s each on 4 vCPUs (AMD EPYC, Intel Xeon).", "relaxation of the sheet on the film with PET-MAD and D3, 16 runs (183 atoms): 419 to 687 s each on 4 vCPUs (AMD EPYC).", "r²SCAN+rVV10 relaxation of the stack in our DFT code, 15 runs (183 atoms): 72 to 253 s each on 16 vCPUs (AMD EPYC, Intel Xeon).", "r²SCAN+rVV10 relaxation of the stack in our DFT code, with no result as it stopped with an error, 2 runs: 187 to 217 s each on 16 vCPUs (AMD EPYC)."]}